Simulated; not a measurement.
{"formula": "ZnGa4Sn", "space_group": "P6/mmm", "property": "orbital make-up of the electronic states", "method": {"name": "r²SCAN, with Löwdin's projections of the states", "program": "our DFT code", "known_error": "In our tests on 61 crystals, our DFT code and VASP agreed within 0.05 eV on a centre and 1 point on a share nine times in ten, but another choice of orbitals often changes a share by 10 to 60% of itself, and typically moves a centre by 0.1 eV, or by 0.3 for an early metal's d and 0.7 for a metal's p."}, "notes": ["Our DFT code projects the states on free atoms' orbitals, made orthogonal by Löwdin's method, and our own script averages over energy, so counts and shares are approximate.", "A shell's centre is the mean energy of the middle 80% of its filled states, over all its element's atoms, and its marks are the means around their 10% and 90% points. Its count includes its share of the bonds, so a formally empty shell has one too.", "In our tests against measurement (in arXiv:1505.05245 and arXiv:2007.11150), r²SCAN put the d states of Zn and Cd 1.6 to 3.2 eV too high.", "Energies are from the Fermi level, and states are counted down to −17 eV. A shell may have gaps between its marks, so its centre is a mean and needn't be a level. Weight in a distant band can pull a mark far out, and the centre too.", "Densities of states are of both spins, and are converged to about 5%, except beside narrow peaks and in dips. Those at the Fermi level are averaged over about 0.1 eV, so beside a steep edge they take in its tail.", "The rest of the states lies in shells that aren't named, such as most elements' outer s, or in no orbital, as between the atoms. Most metals' empty p shells aren't projected on, so their neighbours' counts and shares take in part of that weight.", "These states are calculated without spin–orbit coupling, which would split Sn 5p.", "The remaining notes are on the crystal's structure and ground state.", "r²SCAN puts grey tin, the reference for Sn, about 0.1 eV per atom too far below white tin, the metal (against the real difference in Mehl et al., arXiv:2010.07168). So a metal's formation energy can be about 0.1 eV too high for each Sn atom, as our fit to measured intermetallics also finds, with a wide scatter. That changes its energy above the hull only where elemental Sn is a competing phase."], "caution": "The crystal's structure or ground state is in some doubt; see the notes after the results.", "values": {"filled_shells": {"Zn 3d": {"electrons_per_atom": 10.0, "centre_eV": -7.6, "lower_mark_eV": -7.9, "upper_mark_eV": -7.1}, "Ga 4s": {"electrons_per_atom": 1.2, "centre_eV": -5.92, "lower_mark_eV": -10.2, "upper_mark_eV": -1.3}, "Ga 4p": {"electrons_per_atom": 2.1, "centre_eV": -4.22, "lower_mark_eV": -9.1, "upper_mark_eV": -0.8}, "Sn 5s": {"electrons_per_atom": 1.6, "centre_eV": -6.17, "lower_mark_eV": -9.8, "upper_mark_eV": -1.8}, "Sn 5p": {"electrons_per_atom": 2.0, "centre_eV": -3.4, "lower_mark_eV": -8.4, "upper_mark_eV": -0.5}}, "states_at_the_fermi_level_per_eV_per_atom": 0.42, "mean_states_per_eV_per_atom_in_ranges_from_the_fermi_level": {"−1.5 to 0 eV": 0.37, "−0.3 to 0 eV": 0.41, "0 to 0.3 eV": 0.45, "0 to 1.5 eV": 0.41}, "shares_at_the_fermi_level_percent": {"Ga 4p": 50, "Sn 5p": 20, "Ga 4s": 17, "Sn 5s": 3, "the rest": 9}, "states_at_the_fermi_level_per_eV_per_atom_of_its_element": {"Zn 3d": 0.011, "Ga 4s": 0.11, "Ga 4p": 0.32, "Sn 5s": 0.077, "Sn 5p": 0.52}}, "structure": {"cell": {"a": 4.483, "c": 6.786}, "sites": [["Zn", "1a", 0, 0, 0], ["Ga", "4h", "1/3", "2/3", 0.2127], ["Sn", "1b", 0, 0, 0.5]], "relaxed_in": "r²SCAN", "starting_structure": "a calculated one from the Alexandria database"}, "ground_state": {"method": "r²SCAN", "program": "our DFT code", "energy_above_hull_meV_per_atom": 206, "magnetic_order": "none"}, "notes_on_the_results": {"notes": ["Within 1.5 eV of the Fermi level the density of states, per eV and atom and averaged over about 0.1 eV, is highest (0.55) at +1.20 eV. Within 1.5 eV of the Fermi level it is lowest (0.31) at −0.50 eV.", "The remaining notes are on the crystal's structure and ground state.", "The crystal's relaxation moved far from the starting structure."]}, "run_times": {"this_property": ["Our DFT code, r²SCAN single point with density of states (6 atoms, 486 k-points, 2,890-point k-mesh for the density of states): 19 s on 4 vCPUs (AMD EPYC)."]}}